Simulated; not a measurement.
{"formula": "C14H26N4O8S", "space_group": "P1", "property": "band gap", "method": {"name": "HSE06, without phonons or spin–orbit coupling, but for the values that name the coupling", "program": "dft", "known_error": "In our tests on crystals of molecules or rare-gas atoms, HSE06's gap was 2 to 4.6 eV narrower than our G₀W₀'s and 3.8 narrower than one measured band gap, though 0.3 above one edge of absorption."}, "notes": ["HSE06's band edges were sought on its k-mesh, at points where the ground state's bands lie at or near their edges, and where its own levels pointed to a narrower gap. So a place that symmetry doesn't fix is usually taken from those bands, and is only rough.", "Coordinates of k are in the reciprocal axes of the conventional cell."], "caution": "The crystal's structure or ground state is in some doubt; see the notes after the results.", "structure": {"cell": {"a": 4.972, "b": 9.455, "c": 11.029, "alpha": 115.29, "beta": 92.39, "gamma": 97.24}, "sites": [["C", "1a", 0, 0, 0], ["C", "1a", -0.0601, 0.2407, -0.0216], ["C", "1a", 0.1417, 0.2429, 0.6252], ["C", "1a", 0.1053, 0.3651, 0.1084], ["C", "1a", 0.3865, 0.6137, 0.2019], ["C", "1a", 0.5761, 0.2113, 0.3204], ["C", "1a", 0.6834, 0.9197, 0.6487], ["C", "1a", 0.7568, 0.6382, 0.5205], ["C", "1a", 0.7518, 0.7726, 0.6607], ["C", "1a", 0.7164, 0.0961, 0.461], ["C", "1a", 0.8648, 0.1405, 0.5992], ["C", "1a", 0.7029, 0.3068, 0.9411], ["C", "1a", 0.8659, 0.8709, 0.0366], ["C", "1a", 1.0213, 0.8871, 0.1647], ["H", "1a", 0.0519, 0.6808, 0.9005], ["H", "1a", 0.121, 0.3498, 0.614], ["H", "1a", 0.2297, 0.8671, 0.1464], ["H", "1a", 0.2323, 0.278, 0.7276], ["H", "1a", 0.079, 0.2098, 0.8999], ["H", "1a", 0.2747, 0.6726, 0.2878], ["H", "1a", 0.2789, 0.1777, 0.5549], ["H", "1a", 0.4359, 0.818, 0.7861], ["H", "1a", 0.5521, 0.0929, 0.2379], ["H", "1a", 0.471, 0.6967, 0.1644], ["H", "1a", 0.3774, 0.2403, 0.3518], ["H", "1a", 0.5556, 0.606, 0.464], ["H", "1a", 0.5469, 0.5629, 0.2322], ["H", "1a", 0.6526, 0.8839, 0.0519], ["H", "1a", 0.6791, 0.2985, 0.2914], ["H", "1a", 0.73, 0.2094, 0.6696], ["H", "1a", 0.5769, 0.3466, 1.0241], ["H", "1a", 0.638, 0.0826, 1.0081], ["H", "1a", 0.8109, 0.5347, 0.5295], ["H", "1a", 0.5771, 0.2146, 0.8526], ["H", "1a", 0.9069, 0.6753, 0.4661], ["H", "1a", 0.924, 0.8011, 0.1971], ["H", "1a", 0.9549, 0.8035, 0.7171], ["H", "1a", 1.0292, 1.006, 0.2455], ["H", "1a", 0.777, 0.407, 0.9208], ["H", "1a", 1.0791, 0.9697, 0.6181], ["O", "1a", 0.1407, 0.3522, 0.2121], ["O", "1a", 0.2068, 0.4917, 0.091], ["O", "1a", 0.2421, 0.0086, 0.9778], ["O", "1a", 0.374, 0.618, 0.8836], ["O", "1a", 0.4536, 0.9568, 0.664], ["O", "1a", 0.7461, 0.2214, 0.4336], ["O", "1a", 0.6957, 0.4831, 0.72], ["O", "1a", 0.5808, 0.969, 0.3894], ["N", "1a", 0.5431, 0.7296, 0.7343], ["N", "1a", 0.8906, 0.0015, 0.6202], ["N", "1a", 0.8676, 0.7142, 0.9283], ["N", "1a", 0.8383, 0.1004, -0.0056], ["S", "1a", 0.6107, 0.6251, 0.8141]], "relaxed_in": "r²SCAN+rVV10", "starting_structure": "a measured one from the Crystallography Open Database"}, "values": {"band_gap_eV": 6.24, "gap_type": "indirect", "valence_top_at": "zone-boundary point k = (0.5, −0.5, 0)", "conduction_bottom_at": "near k = (0.05, 0.33, −0.5)", "least_direct_gap_eV": 6.27, "least_direct_gap_at": "near k = (0.05, 0.44, −0.55)", "band_gap_with_spin_orbit_eV": 6.24}, "ground_state": {"method": "r²SCAN+rVV10", "program": "dft", "energy_above_hull_meV_per_atom": 183, "band_gap_eV": 4.99, "magnetic_order": "none"}, "notes_on_the_results": {"notes": ["Spin–orbit coupling doesn't change the gap in r²SCAN on this structure, and so is taken not to change HSE06's.", "The remaining notes are on the crystal's structure and ground state.", "The crystal's relaxation moved far from the starting structure.", "Its volume ends 12% smaller and its cell's c ends 11% shorter than in the measured structure from which it began. The calculation leaves out thermal and zero-point expansion."]}, "run_times": {"this_property": ["HSE06 single point with band energies (53 atoms, 12 k-points, bands at 6 k-points): 2.2 min on 16 vCPUs (Intel Xeon).", "r²SCAN single point, 2 runs (53 atoms): 22 s (24 k-points) and 37 s (96 k-points) on 16 vCPUs (Intel Xeon).", "r²SCAN single point with band energies, 3 runs (53 atoms, 24 k-points): from 22 s (bands at 15 k-points) to 64 s (bands at 115 k-points) on 16 vCPUs (Intel Xeon), summing to 2.3 min.", "r²SCAN+SOC single point with band energies (53 atoms, 24 k-points, with a search for the band edges over many further k-points): 3.1 min on 16 vCPUs (Intel Xeon).", "Together these used 2.3 vCPU-hours.", "Of these, the runs added for a study of the band edges with spin–orbit coupling (methods run: r²SCAN, r²SCAN+SOC) used 1.7 vCPU-hours.", "A calculation may also rest on runs that weren't added for it."]}}